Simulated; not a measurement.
{"formula": "RuAu5Zn6", "space_group": "Cmmm", "property": "Bader charges", "method": {"name": "r²SCAN, with Bader's analysis of the density", "program": "our DFT code", "known_error": "In our tests on over 100 crystals, our DFT code's and VASP's mean charges of an element differed by 0.01 e in the median, and by about 0.3 e at most, in perchlorates, where our DFT code's match a calculation with all the electrons."}, "notes": ["Sites are numbered by element in the order of the structure's list, and are given only where an element's atoms differ by 0.05 e or more.", "A Bader charge is not an oxidation state: in a salt it's usually smaller, and in an alloy it also counts how the atoms share the space.", "Our own script averages the atoms' charges, and gives any maximum of the density on a bond between two like atoms of a non-metal or metalloid to those atoms.", "Electrons between the atoms, as in an electride, count as an atom's unless the density has a maximum there.", "The values leave out spin–orbit coupling."], "values": {"mean_charges_e": {"Ru": -0.34, "Au": -0.58, "Zn": 0.54}, "charges_of_unlike_sites_e": {"Au1": -0.53, "Au2": -0.64, "Au3": -0.55}, "mean_basin_volumes_Å3": {"Ru": 17.0, "Au": 19.4, "Zn": 11.4}}, "structure": {"cell": {"a": 4.085, "b": 12.354, "c": 7.236}, "sites": [["Ru", "2a", 0, 0, 0], ["Au", "2d", 0, 0, 0.5], ["Au", "4i", 0, 0.3322, 0], ["Au", "4j", 0, 0.3298, 0.5], ["Zn", "4l", 0, 0.5, 0.2389], ["Zn", "8n", 0, 0.1592, 0.2436]], "relaxed_in": "r²SCAN", "starting_structure": "a calculated one from the Alexandria database"}, "ground_state": {"method": "r²SCAN", "program": "our DFT code", "energy_above_hull_meV_per_atom": 38, "magnetic_order": "none"}, "run_times": {"this_property": ["Our DFT code, r²SCAN single point with Bader charges (12 atoms, 480 k-points): 51 s on 4 vCPUs (AMD EPYC)."]}}